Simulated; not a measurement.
{"title": "In in place of Ga, by its depth in GaN(10-10), strained by −3.0% in its plane", "sort": "surface segregation", "process": "epitaxy on GaN from the vapour, or its doping, pretreatment or contamination", "equation": "In (deep) + Ga (shallow) → In (shallow) + Ga (deep)", "surface": "GaN(10-10), strained by −3.0% in its plane: the unreconstructed m-plane. It is clean.", "series": [{"series": "surface segregation, as the strain changes (dopant: In; its sublattice: cation sites; crystal: GaN; face: (10-10); cover: none)", "what_changes": "the strain", "here": "strained by −3.0% in its plane"}, {"series": "surface segregation, as the dopant changes (its sublattice: cation sites; crystal: GaN; face: (10-10); cover: none; strain: strained by −3.0% in its plane)", "what_changes": "the dopant", "here": "In"}, {"series": "surface segregation, as the face changes (dopant: In; its sublattice: cation sites; crystal: GaN; cover: none; strain: strained by −3.0% in its plane)", "what_changes": "the face", "here": "(10-10)"}], "method": {"slab": "The slab has 10 atomic layers, and was built, before its strain, at the bulk's r²SCAN+rVV10 lattice constants. Its lowest two layers are held, as is the underside's ending of H. The top's reconstruction and cover were chosen, and weren't tested against others. The dopant was relaxed from the lattice's sites. No other form, such as an interstitial, was searched for. For this record DFT relaxed all but the 48 held atoms of the slab's 176 (Ga₇₉InN₈₀H₁₆), in a periodic cell of 12.33 by 10.04 Å at 90° (1.24 nm²) that is 27.5 Å high.", "dft": "Plane-wave PAW DFT in our DFT code, with a cutoff of 510 eV (around which the plane waves fade out), a 2×2 mesh of k-points shifted from Γ by 0.5 and 0.5 of a step, Gaussian smearing of 0.02 eV and a dipole correction. Structures were converged on r²SCAN+rVV10's own forces, to 0.03 eV/Å unless a doubt says otherwise, by our optimiser, in which a learned potential only chooses the next point. Each energy is then a single point with a search for lower electronic states, magnetic ones included. The values in HSE06-D3(BJ), rev-vdW-DF2, RPBE and ωB97M-V are such single points on r²SCAN+rVV10's structures, and not those methods' own minima or saddles. RPBE has no dispersion term, so can put a state that dispersion binds, as it does a large adsorbed molecule, far too high.", "search": "Each slab was relaxed by DFT from the built lattice, with no search for rebuilt forms, so a lower form may exist."}, "known_errors": ["This sort of step missed our check against measurements. Against 6 measured segregation enthalpies on Si(001) and Ge(001), r²SCAN+rVV10 was off by 0.29 eV on average (53% of their mean size), and too low in 4. On the same structures the error was 0.30 eV (53%) in HSE06-D3(BJ), 0.26 eV (47%) in rev-vdW-DF2, 0.28 eV (51%) in RPBE. Of 9 differences over 0.3 eV between those cases, r²SCAN+rVV10 had the right sign in 8, and was off by 0.39 eV (72%) on average. The references are all one laboratory's, from growth that may not have reached equilibrium, and no compound was checked.", "On our structures, mostly of non-metals, VASP's single points repeated 133 of r²SCAN+rVV10's barriers to 0.008 eV on average (1% of their mean size), and 159 reaction energies to 0.012 eV (1%). A finer k-mesh moved such values by under 0.01 eV on average (under 1%), and by 0.17 eV at most.", "Segregation energies can depend more on the k-mesh than that average, where the dopant gives a carrier. A dopant can also give its carrier to the surface's own states, and its energy then needn't have levelled off by the deep reference's layer.", "Energies are electronic ones, extrapolated to no smearing, with no zero-point, thermal or entropy terms and no spin–orbit coupling. They hold for this slab and coverage, and the slab's size wasn't varied for this case."], "values": [{"quantity": "segregation energy to the top atomic layer", "definition": "The neutral slab's energy with the In atom there, less that with it in the sixth atomic layer, so it's negative where the shallower site is favoured. There is one In atom to 124 Å² of the face, so neither state is the dilute bulk's.", "eV": {"r²SCAN+rVV10": -0.46, "HSE06-D3(BJ)": -0.37, "rev-vdW-DF2": -0.52, "RPBE": -0.52, "ωB97M-V": -0.33}, "agreement": "The slab's 4 methods with dispersion agree on the sign, and span 0.19 eV, or 41% of r²SCAN+rVV10's value. RPBE, without dispersion, has the same sign as r²SCAN+rVV10."}, {"quantity": "segregation energy to the second atomic layer", "definition": "As for the value before, at this site.", "eV": {"r²SCAN+rVV10": 0.03, "HSE06-D3(BJ)": 0.05, "rev-vdW-DF2": 0.0, "RPBE": -0.03, "ωB97M-V": 0.06}, "agreement": "The slab's 4 methods with dispersion span 0.06 eV."}, {"quantity": "segregation energy to the third atomic layer", "definition": "As for the value before, at this site.", "eV": {"r²SCAN+rVV10": -0.13, "HSE06-D3(BJ)": -0.1, "rev-vdW-DF2": -0.12, "RPBE": -0.12, "ωB97M-V": -0.1}, "agreement": "The slab's 4 methods with dispersion agree on the sign, and span 0.03 eV, or 23% of r²SCAN+rVV10's value. RPBE, without dispersion, has the same sign as r²SCAN+rVV10."}, {"quantity": "segregation energy to the fourth atomic layer", "definition": "As for the value before, at this site.", "eV": {"r²SCAN+rVV10": -0.01, "HSE06-D3(BJ)": -0.01, "rev-vdW-DF2": -0.01, "RPBE": -0.01, "ωB97M-V": -0.01}, "agreement": "The slab's 4 methods with dispersion agree on the sign, and span 0.00 eV."}], "states": {"about": "All of these are r²SCAN+rVV10's, unless a key names another method. An atom's number is its place in the cell, and a bonded neighbour is any atom within about 1.3 times the sum of the covalent radii, which at a saddle can be a mere contact. A slab's gap and edges are those of the whole thin slab at its k-points, surface states and underside included, so they aren't the material's own. Those points omit Γ, so they can overstate even the slab's gap, and serve only to compare states. The dipole is the whole cell's, and is positive where its positive end is on top.", "each": [{"state": "In in the top atomic layer", "formula": "Ga₇₉InN₈₀H₁₆", "forms_relaxed_by_dft": 1, "bonded_neighbours_Å": {"In2": "N6 2.04, N22 2.10, N23 2.10"}, "bader_charges_e": {"In2": 1.48}, "gap_eV": {"r²SCAN+rVV10": 1.93, "HSE06-D3(BJ)": 2.7}, "band_edges_from_the_vacuum_eV": {"r²SCAN+rVV10": {"highest_filled": -5.8, "lowest_empty": -3.87}, "HSE06-D3(BJ)": {"highest_filled": -6.19, "lowest_empty": -3.49}}, "dipole_e_Å": 0.19, "positions_Å": "In2 4.62 2.56 19.80; N6 4.62 4.60 19.82; N22 3.02 1.84 18.66; N23 6.23 1.84 18.66"}, {"state": "In in the second atomic layer", "formula": "Ga₇₉InN₈₀H₁₆", "forms_relaxed_by_dft": 1, "bonded_neighbours_Å": {"In18": "N13 2.06, N14 2.06, N22 2.08, N46 2.19"}, "bader_charges_e": {"In18": 1.57}, "gap_eV": {"r²SCAN+rVV10": 2.45, "HSE06-D3(BJ)": 3.3}, "band_edges_from_the_vacuum_eV": {"r²SCAN+rVV10": {"highest_filled": -5.9, "lowest_empty": -3.45}, "HSE06-D3(BJ)": {"highest_filled": -6.32, "lowest_empty": -3.03}}, "dipole_e_Å": 0.02, "positions_Å": "N13 1.39 -0.70 19.92; N14 4.77 -0.70 19.92; In18 3.08 -0.06 18.93; N22 3.08 2.01 18.71; N46 3.08 -0.64 16.82"}, {"state": "In in the third atomic layer", "formula": "Ga₇₉InN₈₀H₁₆", "forms_relaxed_by_dft": 1, "bonded_neighbours_Å": {"In34": "N54 2.08, N53 2.08, N38 2.09, N22 2.17"}, "bader_charges_e": {"In34": 1.58}, "gap_eV": {"r²SCAN+rVV10": 2.58, "HSE06-D3(BJ)": 3.42}, "band_edges_from_the_vacuum_eV": {"r²SCAN+rVV10": {"highest_filled": -5.92, "lowest_empty": -3.34}, "HSE06-D3(BJ)": {"highest_filled": -6.33, "lowest_empty": -2.91}}, "dipole_e_Å": 0.12, "positions_Å": "N22 3.08 1.82 18.99; In34 3.08 2.43 16.91; N38 3.08 4.52 16.91; N53 1.43 1.83 15.81; N54 4.73 1.83 15.81"}, {"state": "In in the fourth atomic layer", "formula": "Ga₇₉InN₈₀H₁₆", "forms_relaxed_by_dft": 1, "bonded_neighbours_Å": {"In50": "N47 2.08, N46 2.08, N54 2.09, N78 2.10"}, "bader_charges_e": {"In50": 1.59}, "gap_eV": {"r²SCAN+rVV10": 2.6, "HSE06-D3(BJ)": 3.45}, "band_edges_from_the_vacuum_eV": {"r²SCAN+rVV10": {"highest_filled": -5.97, "lowest_empty": -3.37}, "HSE06-D3(BJ)": {"highest_filled": -6.39, "lowest_empty": -2.94}}, "dipole_e_Å": 0.04, "positions_Å": "N46 2.95 -0.67 17.00; N47 6.29 -0.67 17.00; In50 4.62 -0.07 15.92; N54 4.62 2.02 15.88; N78 4.62 -0.67 13.92"}, {"state": "In in the sixth atomic layer", "formula": "Ga₇₉InN₈₀H₁₆", "forms_relaxed_by_dft": 1, "bonded_neighbours_Å": {"In82": "N110 2.08, N78 2.08, N77 2.08, N86 2.09"}, "bader_charges_e": {"In82": 1.59}, "gap_eV": {"r²SCAN+rVV10": 2.64, "HSE06-D3(BJ)": 3.48}, "band_edges_from_the_vacuum_eV": {"r²SCAN+rVV10": {"highest_filled": -5.98, "lowest_empty": -3.34}, "HSE06-D3(BJ)": {"highest_filled": -6.4, "lowest_empty": -2.91}}, "dipole_e_Å": 0.05, "positions_Å": "N77 1.41 -0.68 14.17; N78 4.75 -0.68 14.17; In82 3.08 -0.06 13.10; N86 3.08 2.03 13.07; N110 3.08 -0.68 11.11"}]}, "run_times": ["r²SCAN+rVV10 relaxation in our DFT code, with the learned potential PET-MAD choosing the steps, 5 runs (176 atoms): 176 to 242 s each on 16 vCPUs (AMD EPYC, Intel Xeon).", "r²SCAN+rVV10 single point in our DFT code, with a search for lower electronic states, 5 runs (176 atoms): 294 to 347 s each on 16 vCPUs (AMD EPYC, Intel Xeon).", "rev-vdW-DF2 single point in our DFT code, with a search for lower electronic states, 5 runs (176 atoms): 200 to 280 s each on 16 vCPUs (AMD EPYC, Intel Xeon).", "RPBE single point in our DFT code, with a search for lower electronic states, 5 runs (176 atoms): 181 to 539 s each on 16 vCPUs (AMD EPYC, Intel Xeon).", "HSE06-D3(BJ) single point in our DFT code, with a search for lower electronic states, 5 runs (176 atoms): 30 to 36 s each on one H200.", "ωB97M-V single point in our DFT code, with a search for lower electronic states, 5 runs (176 atoms): 99 to 117 s each on one H200."]}